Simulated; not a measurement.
{"formula": "ScPt2Zn", "space_group": "Pmmn", "property": "Bader charges", "method": {"name": "r²SCAN, with Bader's analysis of the density", "program": "our DFT code", "known_error": "In our tests on over 100 crystals, our DFT code's and VASP's mean charges of an element differed by 0.01 e in the median, and by about 0.3 e at most, in perchlorates, where our DFT code's match a calculation with all the electrons."}, "notes": ["A Bader charge is not an oxidation state: in a salt it's usually smaller, and in an alloy it also counts how the atoms share the space.", "Our own script averages the atoms' charges, and gives any maximum of the density on a bond between two like atoms of a non-metal or metalloid to those atoms.", "Electrons between the atoms, as in an electride, count as an atom's unless the density has a maximum there.", "The values leave out spin–orbit coupling."], "caution": "The crystal's structure or ground state is in some doubt; see the notes after the results.", "structure": {"origin_choice": 2, "cell": {"a": 4.619, "b": 5.726, "c": 4.768}, "sites": [["Sc", "2a", 0.25, 0.25, 0.1875], ["Pt", "4e", 0.25, 0.001, 0.6952], ["Zn", "2b", 0.25, 0.75, 0.2074]], "relaxed_in": "r²SCAN", "starting_structure": "a calculated one from the Alexandria database"}, "values": {"mean_charges_e": {"Sc": 1.68, "Pt": -1.05, "Zn": 0.43}, "mean_basin_volumes_Å3": {"Sc": 9.4, "Pt": 20.9, "Zn": 11.9}}, "ground_state": {"method": "r²SCAN", "program": "our DFT code", "energy_above_hull_meV_per_atom": 18, "magnetic_order": "none"}, "notes_on_the_results": {"notes": ["The remaining notes are on the crystal's structure and ground state.", "The crystal lies 18 meV per atom above another structure of this formula, one from OQMD in space group I4/mmm."]}, "run_times": {"this_property": ["Our DFT code, r²SCAN single point with Bader charges (8 atoms, 756 k-points): 54 s on 4 vCPUs (Intel Xeon)."]}}